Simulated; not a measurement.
{"formula": "Na2CaZrSi2O7F2", "space_group": "P2_1/c", "property": "Bader charges", "method": {"name": "r²SCAN, with Bader's analysis of the density", "program": "our DFT code", "known_error": "In our tests on over 100 crystals, our DFT code's and VASP's mean charges of an element differed by 0.01 e in the median, and by about 0.3 e at most, in perchlorates, where our DFT code's match a calculation with all the electrons."}, "notes": ["Sites are numbered by element in the order of the structure's list, and are given only where an element's atoms differ by 0.05 e or more.", "A Bader charge is not an oxidation state: in a salt it's usually smaller, and in an alloy it also counts how the atoms share the space.", "Our own script averages the atoms' charges, and gives any maximum of the density on a bond between two like atoms of a non-metal or metalloid to those atoms.", "The remaining notes are on the crystal's structure and ground state.", "The gap in r²SCAN is typically 20 to 30% too narrow, by our tests."], "values": {"mean_charges_e": {"Na": 0.9, "Ca": 1.65, "Zr": 2.79, "Si": 3.32, "O": -1.6, "F": -0.84}, "charges_of_unlike_sites_e": {"O1": -1.71, "O2": -1.64, "O3": -1.57, "O4": -1.57, "O5": -1.57, "O6": -1.57, "O7": -1.57}, "mean_basin_volumes_Å3": {"Na": 8.3, "Ca": 11.9, "Zr": 10.0, "Si": 2.8, "O": 16.4, "F": 16.1}}, "structure": {"cell": {"a": 7.276, "b": 10.495, "c": 10.018, "beta": 89.93}, "sites": [["Na", "4e", 0.1139, 0.0743, 0.1182], ["Na", "4e", 0.3721, 0.5648, 0.3781], ["Ca", "4e", 0.1278, 0.7017, 0.1076], ["Zr", "4e", 0.3735, 0.197, 0.3892], ["Si", "4e", 0.097, 0.1193, 0.6697], ["Si", "4e", 0.3457, 0.6203, 0.8345], ["O", "4e", 0.1253, 0.6507, 0.8382], ["O", "4e", 0.1343, 0.5194, 0.226], ["O", "4e", 0.1625, 0.143, 0.5156], ["O", "4e", 0.1666, 0.2363, 0.7648], ["O", "4e", 0.381, 0.0245, 0.2861], ["O", "4e", 0.4126, 0.6464, 0.9859], ["O", "4e", 0.4221, 0.7285, 0.7333], ["F", "4e", 0.1331, 0.611, 0.5168], ["F", "4e", 0.3742, 0.1267, 0.9879]], "relaxed_in": "r²SCAN", "starting_structure": "a measured one from the Crystallography Open Database"}, "ground_state": {"method": "r²SCAN", "program": "our DFT code", "energy_above_hull_meV_per_atom": 0, "magnetic_order": "none"}, "run_times": {"this_property": ["Our DFT code, r²SCAN single point with Bader charges (60 atoms, 54 k-points): 47 s on 16 vCPUs (AMD EPYC)."]}}